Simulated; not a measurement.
{"formula": "Zr4IrC2", "space_group": "Cmcm", "property": "electric field gradients and quadrupole couplings", "method": {"name": "r²SCAN", "program": "dft", "known_error": "These runs use's own PAW data, which differ from the ground state's."}, "notes": ["The gradients are for atoms at rest. Vzz is the tensor's principal value of largest size. A coupling is the size of eQVzz/h, for the isotope's tabulated quadrupole moment Q (Stone, IAEA, INDC(NDS)-0833, 2021). A site's number counts its element's sites in the structure's order.", "Spin–orbit coupling is left out, which can move the gradients at and beside Ir. In our tests it moved some heavy elements' by next to nothing, and Bi's in Bi₂Se₃ by over half."], "caution": "Some of these results are doubtful; see the notes after them.", "values": {"sites": {"Zr1": {"Vzz_1e21_V_per_m2": 12.8, "asymmetry": 0.08, "isotope": "91Zr", "quadrupole_coupling_size_MHz": 54.5, "highest_NQR_line_MHz": 16.3}, "Zr2": {"Vzz_1e21_V_per_m2": -9.03, "asymmetry": 0.36, "isotope": "91Zr", "quadrupole_coupling_size_MHz": 38.4, "highest_NQR_line_MHz": 11.3}, "Zr3": {"Vzz_1e21_V_per_m2": 4.43, "asymmetry": 0.12, "isotope": "91Zr", "quadrupole_coupling_size_MHz": 18.8, "highest_NQR_line_MHz": 5.64}, "Ir": {"Vzz_1e21_V_per_m2": -35.4, "asymmetry": 0.68, "Vzz_axis": "along c", "isotope": "191Ir", "quadrupole_coupling_size_MHz": 698, "highest_NQR_line_MHz": 375}, "C": {"Vzz_1e21_V_per_m2": 0.16, "asymmetry": 0.32}}}, "structure": {"cell": {"a": 3.375, "b": 11.258, "c": 12.02}, "sites": [["Zr", "4a", 0, 0, 0], ["Zr", "4c", 0, 0.4316, 0.25], ["Zr", "8f", 0, 0.2697, 0.6081], ["Ir", "4c", 0, 0.1101, 0.25], ["C", "8f", 0, 0.3656, 0.0596]], "relaxed_in": "r²SCAN", "starting_structure": "a calculated one from the Alexandria database"}, "ground_state": {"method": "r²SCAN", "program": "dft", "energy_above_hull_meV_per_atom": 50, "magnetic_order": "none"}, "notes_on_the_results": {"notes": ["By Löwdin's projections in the DFT code, Ir's d orbitals hold 7.98 electrons, and dxy + dx²−y² − (dxz + dyz)/2 − dz² is −0.02, with z along the axis of Vzz. These counts move charge from anions to cations, so they compare only between sites with like neighbours, and to about 0.03 electron. A positive imbalance makes Vzz more positive, but uneven p orbitals, which aren't counted, often outweigh it.", "The gradient at Ir is less sure than the known error says.", "At Zr1, Zr2, Zr3 and C, a coarser mesh of k-points may change the gradient by up to a quarter, or by 0.04 × 10²¹ V/m² where it is small."]}, "run_times": {"this_property": ["r²SCAN single point with electric field gradients (14 atoms, 900 k-points): 2.3 min on 4 vCPUs (Intel Xeon).", "r²SCAN single point with electric field gradients on a coarser k-mesh as a check (14 atoms, 450 k-points): 33 s on 4 vCPUs (Intel Xeon).", "r²SCAN single point (14 atoms, 450 k-points): 14 s on 16 vCPUs (AMD EPYC).", "Together these used 15 vCPU-minutes."]}}